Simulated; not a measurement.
{"formula": "Ba3Ga4Ge4", "space_group": "C2/m", "property": "Bader charges", "method": {"name": "r²SCAN, with Bader's analysis of the density", "program": "our DFT code", "known_error": "In our tests on over 100 crystals, our DFT code's and VASP's mean charges of an element differed by 0.01 e in the median, and by about 0.3 e at most, in perchlorates, where our DFT code's match a calculation with all the electrons."}, "notes": ["Sites are numbered by element in the order of the structure's list, and are given only where an element's atoms differ by 0.05 e or more.", "A Bader charge is not an oxidation state: in a salt it's usually smaller, and in an alloy it also counts how the atoms share the space.", "Our own script averages the atoms' charges, and gives any maximum of the density on a bond between two like atoms of a non-metal or metalloid to those atoms.", "Electrons between the atoms, as in an electride, count as an atom's unless the density has a maximum there."], "structure": {"cell": {"a": 25.682, "b": 4.369, "c": 5.136, "beta": 100.1}, "sites": [["Ba", "2a", 0, 0, 0], ["Ba", "4i", 0.3509, 0, 0.8796], ["Ga", "4i", 0.0968, 0, 0.5169], ["Ga", "4i", 0.2479, 0, 0.2651], ["Ge", "4i", 0.1968, 0, 0.6886], ["Ge", "4i", 0.4509, 0, 0.406]], "relaxed_in": "r²SCAN", "starting_structure": "a calculated one from the Alexandria database"}, "values": {"mean_charges_e": {"Ba": 1.21, "Ga": -0.15, "Ge": -0.76}, "charges_of_unlike_sites_e": {"Ga1": -0.28, "Ga2": -0.02, "Ge1": -0.72, "Ge2": -0.81}, "mean_basin_volumes_Å3": {"Ba": 27.9, "Ga": 22.5, "Ge": 27.5}}, "ground_state": {"method": "r²SCAN", "program": "our DFT code", "energy_above_hull_meV_per_atom": 43, "magnetic_order": "none"}, "run_times": {"this_property": ["Our DFT code, r²SCAN single point with Bader charges (11 atoms, 400 k-points): 20 s on 16 vCPUs (AMD EPYC)."]}}